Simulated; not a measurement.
{"formula": "BaAg2ZrF8", "space_group": "P2/m", "property": "relaxed structure and formation energy", "method": {"name": "r²SCAN", "program": "dft", "known_error": "On oxides and halides in our tests, it missed measured formation enthalpies by 0.07 eV per atom and volumes by 1% on average. Its competing phases and elements may have used one too. Put on one zero, their energies agreed within 0.13 meV per atom in nine of ten, but about one magnetic run in fifty ended in another state."}, "notes": ["A learned potential took the relaxation's first steps, and DFT finished it. No distortion of lower symmetry was looked for, except any that an order of spins or orbitals brings, so the crystal may be unstable against one.", "The hull is built from a list of measured and predicted phases of these elements, in the same method. Most of those were relaxed by a learned potential and then loosely by DFT, which in a few left the potential's cell as it was.", "In our tests the cohesive energies of 22 transition metals missed by 0.4 eV per atom on average, and a compound carries its elements' errors in proportion.", "A label such as F1 counts that element's sites, in the structure's order.", "Our list of phases has no other structure of this formula, so none was compared.", "r²SCAN puts Cu's and Ag's filled d levels too high, so such a compound's gap is typically 1 to 2 eV too narrow, and can close."], "values": {"formation_energy_eV_per_atom": -3.076, "energy_above_hull_meV_per_atom": 98, "cohesive_energy_eV_per_atom": 4.78, "band_gap_eV": 2.92, "gap_is_direct": true, "least_direct_gap_eV": 2.92, "density_g_per_cm3": 5.1, "volume_Å3_per_atom": 16.19, "magnetic_order": "none", "dimensions_of_bonding": 3, "is_polar": false, "nearest_neighbours_Å": {"Zr–F": 2.02, "Ag–F": 2.39, "Ba–F": 2.59}, "neighbours": {"Ag": "6 F (2 at 2.39, 2 at 2.53 and 2 at 2.57 Å) [2 more F at 3.00 Å]", "Ba": "8 F (2 at 2.59, 2 at 2.67 and 4 at 2.74 Å)", "Zr": "6 F (2 at 2.02 and 4 at 2.03 Å) [ZrF₆ octahedron, angles 81 to 99°]", "F1": "2 Ag at 2.39 Å and 2 Ba at 2.59 and 2.67 Å", "F2": "1 Zr at 2.02 Å and 2 Ag at 2.57 Å", "F3": "1 Zr at 2.03 Å, 1 Ag at 2.53 Å and 1 Ba at 2.74 Å"}, "shortest_distances_of_other_pairs_Å": {"Ag–Ag": 3.9, "Ag–Ba": 3.92, "Ag–Zr": 3.94, "Ba–Zr": 3.95}, "lowest_mixture_of_other_formulas": [{"formula": "Ba2ZrF8", "space_group": "Pnma", "share_of_atoms": 0.458, "formation_energy_eV_per_atom": -4.216, "structure_is_from": "the Materials Project"}, {"formula": "Ag2ZrF6", "space_group": "C2/c", "share_of_atoms": 0.375, "formation_energy_eV_per_atom": -2.796, "structure_is_by_analogy": true}, {"formula": "AgF", "space_group": "P6_3/mmc", "share_of_atoms": 0.167, "formation_energy_eV_per_atom": -1.159, "structure_is_from": "our own calculations"}], "energy_above_that_mixture_meV_per_atom": 98}, "structure": {"cell": {"a": 4.416, "b": 7.892, "c": 5.602, "beta": 95.54}, "sites": [["Ag", "2i", 0, 0.247, 0], ["Ba", "1g", 0.5, 0, 0.5], ["Zr", "1h", 0.5, 0.5, 0.5], ["F", "2m", 0.0205, 0, 0.7549], ["F", "2n", 0.1058, 0.5, 0.284], ["F", "4o", 0.399, 0.3045, 0.7149]], "relaxed_in": "r²SCAN", "before_relaxation": {"source": "a calculated one from the Alexandria database", "space_group": "P2/m", "cell": {"a": 4.559, "b": 7.975, "c": 5.77, "beta": 93.81}, "sites": [["Ag", "2i", 0, 0.2447, 0], ["Ba", "1g", 0.5, 0, 0.5], ["Zr", "1h", 0.5, 0.5, 0.5], ["F", "2m", 0.0013, 0, 0.7508], ["F", "2n", 0.1265, 0.5, 0.2834], ["F", "4o", 0.3814, 0.3038, 0.7067]]}}, "notes_on_the_results": {"notes": ["Through its 6 F, Ag shares edges with 2 Ag and 2 Ba, and corners with 2 Ba and 4 Zr. Through its 8 F, Ba shares edges with 4 Ag, 2 Ba and 2 Zr, and corners with 4 Ag. Through its 6 F, Zr shares edges with 2 Ba, and corners with 8 Ag.", "The formation energy is relative to fcc Ag, bcc Ba, ω-Zr (lower in r²SCAN than its usual form) and F₂ molecules.", "The AgF in the mixture lies 20 meV per atom below a measured form, which is in space group Fm-3m (COD 9008598).", "No moments survive from a start with parallel spins.", "The band gap is direct, at Γ. The valence bands are as high at the zone-boundary point k = (0.5, 0, 0), to within 0.01 eV. Here k is in the reciprocal axes of the conventional cell."]}, "run_times": {"relaxation_and_ground_state": ["The learned potential PET-MAD, first guess at the structure, which DFT may not use (12 atoms): 14 s on 4 vCPUs (AMD EPYC).", "r²SCAN single point, 2 runs (12 atoms): 17 s (48 k-points, spin-polarised) and 23 s (216 k-points) on 4 vCPUs (AMD EPYC).", "r²SCAN relaxation (12 atoms, 48 k-points, 6 steps): 18 s on 4 vCPUs (AMD EPYC).", "r²SCAN single point with band energies (12 atoms, 48 k-points, bands at 129 k-points): 12 s on 16 vCPUs (AMD EPYC).", "r²SCAN single point with band energies (12 atoms, 48 k-points, bands at 21 k-points): 18 s on 4 vCPUs (AMD EPYC).", "Together these used 9.2 vCPU-minutes."]}}